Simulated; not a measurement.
{"title": "Selective deposition: MoCl₅ [molybdenum pentachloride] on a layer of the inhibitor BuCN [pentanenitrile] on bare TiN(100)", "layer": {"each_molecule_binds_by": "BuCN → C₅H₈N* + ½ H₂", "molecules_in_the_full_cell": 5, "molecules_per_nm2": 2.8, "note": "The layer is taken as given here, whether or not it would form and last at a process's temperature."}, "notation": "A star marks what is bound to the surface, and an inhibitor's group is written as its formula in square brackets.", "series": [{"series": "Selective deposition: MoCl₅ [molybdenum pentachloride] on a layer of BuCN [pentanenitrile] on each surface", "what_changes": "the surface"}, {"series": "Selective deposition: each precursor on a layer of BuCN [pentanenitrile] on bare TiN(100)", "what_changes": "the precursor"}, {"series": "Selective deposition: MoCl₅ [molybdenum pentachloride] on a layer of each inhibitor on bare TiN(100)", "what_changes": "the inhibitor"}], "method": {"slab": "The slab was cut from the bulk crystal, with 4 atomic layers. The lowest 2 are held at the bulk's places. Its pattern was then repeated in a wider cell. Learned potentials proposed the layer's packing. For this record DFT relaxed all but the 80 held atoms of the slab's 230 (Ti₈₀C₂₅H₄₀N₈₅), in a periodic cell of 13.36 by 13.36 Å at 90° (1.78 nm²) that is 27.5 Å high. Those atoms and that height are the full layer's.", "dft": "Plane-wave PAW DFT, with a cutoff of 510 eV (around which the plane waves fade out), a 2×2 mesh of k-points shifted from Γ by 0.5 and 0.5 of a step, Gaussian smearing of 0.2 eV and a dipole correction. Each gas is one molecule in a box, at the same cutoff. Structures were converged on r²SCAN+rVV10's own forces, to 0.05 eV/Å, or at worst 0.1, unless a doubt says otherwise, by our optimiser, in which a learned potential only chooses the next point. Each energy is then a single point with a search for lower electronic states, magnetic ones included. The values in optB88-vdW and rev-vdW-DF2 are such single points on r²SCAN+rVV10's structures, and not those methods' own minima or saddles.", "search": "The structures were proposed by the potential PET-MAD (PET-MAD-S 1.6, learned from r²SCAN without spin), with D3(BJ) added. For binding, the whole precursor was dropped on the layer from up to 24 starts, and the lowest were briefly annealed with the layer. A reaction's own start counts as bound too, unless the potential's way in to it has a hump that would hinder it. A lower start behind such a hump is noted, or listed as a reaction if it binds by over 1.8 eV. Each search's energies count from the lowest, in DFT, of a few forms of the layer alone, among them any lower one that it had itself made. These reactions were searched, unless a note says otherwise: the sort that is fastest on the clean face and up to two others, at the roomiest places that the layer leaves, and the likeliest of a few sorts of attack on the inhibitor. For each, the precursor was lowered into the layer from up to 24 starts, held with its bonds half made, and annealed. The lowest structures were climbed to saddles, or scanned along those bonds. Where the top was low, the precursor was also drawn back out by stages, to look for a higher point on its way in. DFT then converged the best path's top and its products, but didn't follow the path between them. A saddle has a negative curvature in DFT along the reacting bonds, and may have soft unstable motions besides. Where none was reached, the top is a structure that springs held, without the springs' energy, which can lie above or below the true saddle. Where the way in has a top too, the values are for the one whose free energy at 500 K is estimated to be higher, and each rate takes whichever is higher by its own method and temperature. A second learned potential also annealed some of the best structures, and its structure is used where DFT found that clearly lower. A lower pose or path, or another reaction altogether, may exist.", "states": "All of these are r²SCAN+rVV10's, unless a key names another method. An atom's number is its place in the cell, and a bonded neighbour is any atom within about 1.3 times the sum of the covalent radii, which at a saddle can be a mere contact. Energies count from the surface before the step, with any arriving gas far away. Atoms' moments are Hirshfeld's. The dipole is the whole cell's, and is positive where its positive end is on top. The room above a site is the mean distance to the inhibitors' nearest heavy atom from points 1.5, 3 and 4.5 Å above it, each counted up to 6 Å. Positions are those of the precursor and the atoms that hold it, with the vacuum along +z.", "rates": "Rates are by transition-state theory, from each named method's energies on r²SCAN+rVV10's structures, with a value for each temperature. The spread is the range of the methods' logarithms. rev-vdW-DF2 and optB88-vdW are close kin, so their agreement shows little. Gases are ideal, with their translation, rigid rotation, symmetry number and spin. Vibrations from the clean face are r²SCAN+rVV10's harmonic ones for the same sort of state without the inhibitor, so they leave out any entropy that crowding takes. Estimated vibrations come from a rule of ours, which turns a gas's rigid motions into soft vibrations and is fitted to calculated ones, so their prefactors are only typical ones. On 919 calculated states, most of them outside that fit, it misses the free energy's thermal part by 12% on average (about 13-fold in a rate at 280 °C), and by far more with bulky ligands, so it's shifted to match a like calculated state where there is one. Every site is taken to cover 0.2 nm², to match the calculated one, to ignore its neighbours and to trap each molecule that strikes it while it's empty. Desorption follows from that by detailed balance. “At once” marks a constant over kT/h, about 10¹³ s⁻¹, where this theory fails and no spread is given. A reaction's rate is how fast an unreacted site is converted for good, if that were its only reaction. A product can fall back until its by-product leaves, or until a further step uses it up, which is assumed to take a second. Only the time that a site spends unreacted is counted, so a rate can exceed that step's. The rate includes the wait for a molecule, so it can't exceed the collisions, and methods that all reach that limit may still differ on the barrier. Tunnelling, other conformers and a weakly bound molecule's free gliding are left out, so the spread isn't the whole error. These are single steps on an ideal face, and not rates of growth."}, "known_errors": ["This method's transition states missed our check against measurements: r²SCAN+rVV10 put 18 of 19, mostly of small molecules on silicon and metals, lower against the gas than experiments do, and was off by 0.38 eV on average (76% of their mean size, or 3.7 decades in a rate at 250 °C), and rev-vdW-DF2 by 0.30 eV (59%). A second check judged r²SCAN+rVV10's mean errors by pass marks that we fixed beforehand. Its measurements are mostly of small molecules, and its desorptions mostly of weakly bound ones, near 200 K. The 55 free-energy barriers to desorption from metals were 22% off, mostly too high, which passes, but is no better than guessing one value for all (rev-vdW-DF2 was 30% off, mostly too low, and misses). Without Au and Ag r²SCAN+rVV10's error is 32%, which would miss. The 31 on bare oxides and graphite were 18% off, which passes (rev-vdW-DF2 was 29% off, and misses). The 20 prefactors of desorption were 1.5 decades off, mostly too high, which only just passes, but is no better than guessing one value for all. The 16 free-energy barriers to a first reaction on metals were 26% off, mostly too low, which misses (rev-vdW-DF2 was 26% off, mostly too low, and misses). The 14 free-energy barriers to a layer's decomposition on metals were 51% off, mostly too high, which misses, and is no better than guessing one value for all (rev-vdW-DF2 was 50% off, and misses). The worst was four times too high, in a perfect layer that left its fragments no free site, and 3 more layers gave no value. The 10 chances that a precursor reacts at a collision were 4.2 decades off, too high in 8, which misses, and is no better than guessing one value for all (rev-vdW-DF2 was 4.0 decades off, too high in 8, and misses). About half of those references are our estimates from the dose that saturates a face, whereas the calculation is for its best site. The 12 chances that H₂ or CH₄ reacts at a collision with a metal were 1.6 decades off, too high in 12, which passes (rev-vdW-DF2 was 1.0 decades off, too high in 10, and passes). The 43 full layers' densities were 27% off, which misses. On metals the outcome was right for 42 of 43 molecules that react on heating, and 18 of 27 that leave whole, which misses. Another 5 of its slowest cases hadn't ended. No rate was checked for a precursor of Mo, Ru or Hf, on a native oxide, or for any precursor on a layer.", "The layer is one packing in a small periodic cell, on an ideal slab, and a missing molecule repeats in every cell. A real layer has a range of gaps, and boundaries and dirt, and can spread aside to make room. A co-reactant can also change it, as by hydrolysing a silane's remaining ligands. So these numbers don't say whether a real film grows. No barrier in a layer has been checked against a measurement.", "Forty cases on layers were searched again, from another seed and with twice the effort. In r²SCAN+rVV10, 76 bound states moved by 0.06 eV on average (5% of the binding), and three were lower by 0.2 to 0.9 eV. 126 reactions' tops moved by 0.15 eV (13% of their mean distance from the gas's level): 12 were lower by 0.2 to 1.3 eV, and 14 higher by 0.2 to 1.0. So the fastest rate at 250 °C moved over a hundredfold on 17 of 75 faces. Both searches share their potentials and their rules for sites, and can miss the same path.", "Outside the rates, energies are electronic ones, extrapolated to no smearing, with no zero-point, thermal or entropy terms and no spin–orbit coupling. They hold for this slab and coverage, and the slab's size wasn't varied for this case.", "These are calculated steps on ideal slabs, and no forecast of whether or where a film grows, even where the methods agree. A rule that we built on such steps called 22 of 50 published cases of selective deposition rightly (44%), where always saying “no selectivity” gets 25."], "on_the_full_layer": {"the_layer_alone": {"room_above_the_roomiest_site_Å": 3.0, "work_function_eV": 3.51, "dipole_e_Å": -0.99}, "binding": {"value": {"quantity": "adsorption energy of the whole precursor, which is negative where it binds", "eV": {"r²SCAN+rVV10": -3.78, "optB88-vdW": -3.23, "rev-vdW-DF2": -2.89}, "agreement": "The slab's 3 methods with dispersion agree on the sign, and span 0.89 eV, or 24% of r²SCAN+rVV10's value."}, "held_by": "bonding of its Cl to the face's Ti and bonding of its Mo to an inhibitor's N", "shortest_distances_Å": {"its Mo to an inhibitor's N": 2.22, "its Cl to the face's Ti": 2.45}, "height_of_its_Mo_above_the_undisturbed_layer's_highest_heavy_atom_Å": -1.3, "bader_charge_of_the_bound_molecule_e": -1.21}, "reactions": [{"sort": "scission of its Mo–Cl bond", "equation": "MoCl₅ → MoCl₄* + Cl*", "outcome": "Its products didn't keep their bonds as DFT relaxed them."}, {"sort": "an attack at the N that anchors the inhibitor, with a ligand going to the face's Ti", "equation": "[C₅H₈N]* + MoCl₅ → Cl* + [C₅H₈N]MoCl₄*"}, {"sort": "the reaction of a pose as DFT relaxed it", "equation": "MoCl₅ → its products* (Mo–Cl parted)", "outcome": "A pose that the learned potential had reached from the gas, with springs keeping the precursor whole, reacted as DFT relaxed it. No barrier before that pose was searched for.", "values": [{"quantity": "reaction energy with all the products on the surface, from the layer and the gas apart", "eV": {"r²SCAN+rVV10": -3.59, "optB88-vdW": -3.23, "rev-vdW-DF2": -2.94}, "agreement": "The slab's 3 methods with dispersion agree on the sign, and span 0.65 eV, or 18% of r²SCAN+rVV10's value."}], "states": [{"state": "the products on the surface", "energy_eV": -3.59, "height_of_its_Mo_above_the_undisturbed_layer's_highest_heavy_atom_Å": -1.4, "bonded_neighbours_Å": {"Mo231": "N208 2.01, C207 2.07, Cl233 2.27, Cl235 2.33, Cl236 2.38, Cl234 2.66, Cl232 2.78"}, "bader_charges_e": {"Mo231": 1.93}, "moments_muB": {"cell": 1.01, "Mo231": 0.84}, "work_function_eV": 4.85, "dipole_e_Å": -2.32}], "positions_Å": {"the products on the surface": "Ti121 0.02 0.01 12.40; Ti125 3.97 -1.32 12.45; C207 1.85 2.46 15.00; N208 2.55 1.62 14.39; Mo231 2.17 0.81 16.19; Cl232 3.72 -1.10 14.89; Cl233 4.05 1.37 17.35; Cl234 0.00 0.11 14.83; Cl235 1.46 -1.01 17.46; Cl236 0.78 2.04 17.67"}}], "note_on_the_rates": "The bound precursor hardly leaves at these temperatures, so its metal is taken up however slowly it then reacts.", "rates": {"celsius": [250, 400, 550], "gas_pressure_Pa": 10, "log10_collisions_with_a_site_per_second": [4.1, 4.1, 4.0], "the_whole_molecule": {"vibrations": "estimated", "entropy_of_adsorption_J_per_mol_K_at_400_C_and_1_bar": -218, "desorption": {"log10_prefactor_per_second_at_400_C": 19.3, "arrhenius_activation_energy_eV_at_400_C": {"r²SCAN+rVV10": 3.69, "rev-vdW-DF2": 2.8, "optB88-vdW": 3.15}, "log10_rate_constant_per_second": {"r²SCAN+rVV10": [-16.3, -8.4, -3.4], "rev-vdW-DF2": [-7.7, -1.7, 2.1], "optB88-vdW": [-11.1, -4.3, 0.0], "spread": [8.6, 6.7, 5.5]}}, "log10_share_of_sites_taken_if_it_did_not_react": {"r²SCAN+rVV10": [0.0, 0.0, 0.0], "rev-vdW-DF2": [0.0, 0.0, 0.0], "optB88-vdW": [0.0, 0.0, 0.0], "spread": [0.0, 0.0, 0.0]}}, "reactions": [{"equation": "MoCl₅ → its products* (Mo–Cl parted)", "note": "No barrier was found on the path to its product. By r²SCAN+rVV10 at 250 °C its product mostly falls back, so its rate rests on the assumed further step, and would be higher if that is quicker.", "vibrations": "estimated", "log10_rate_of_first_reaching_its_product_per_site_per_second": {"r²SCAN+rVV10": [4.1, 4.1, 4.0], "rev-vdW-DF2": [4.1, 4.1, 4.0], "optB88-vdW": [4.1, 4.1, 4.0], "spread": [0.0, 0.0, 0.0]}, "log10_rate_per_site_per_second": {"r²SCAN+rVV10": [-1.8, -1.4, -1.2], "rev-vdW-DF2": [0.5, 0.4, 0.3], "optB88-vdW": [0.0, 0.0, 0.0], "spread": [2.3, 1.8, 1.5]}}]}}, "on_the_layer_with_one_molecule_missing": {"doubts": ["Some of these results are doubtful; see the notes after them."], "the_layer_alone": {"room_above_the_roomiest_site_Å": 4.6, "work_function_eV": 3.42, "dipole_e_Å": -0.89}, "binding": {"doubts": ["Some of these results are doubtful; see the notes after them."], "value": {"quantity": "adsorption energy of the whole precursor, which is negative where it binds", "eV": {"r²SCAN+rVV10": -5.62, "optB88-vdW": -5.03, "rev-vdW-DF2": -4.82}, "agreement": "The slab's 3 methods with dispersion agree on the sign, and span 0.80 eV, or 14% of r²SCAN+rVV10's value."}, "held_by": "bonding of its Cl to the face's Ti and bonding of its Mo to the face's N", "shortest_distances_Å": {"its Cl to the face's Ti": 2.4}, "height_of_its_Mo_above_the_undisturbed_layer's_highest_heavy_atom_Å": -2.7, "bader_charge_of_the_bound_molecule_e": -1.43, "notes": ["optB88-vdW's values are less sure, since the program warned of the bound precursor and the layer alone (density in vacuum).", "rev-vdW-DF2's values are less sure, since the program warned of the bound precursor and the layer alone (density in vacuum)."], "notes_on_the_results": {"doubts": ["The program warned of the electronic state or energy of the bound precursor (density in vacuum)."]}}, "reactions": [{"sort": "scission of its Mo–Cl bond", "equation": "MoCl₅ → MoCl₄* + Cl*", "outcome": "DFT converged a saddle. On the way in between the inhibitors, the potential found no hump that lay above both its own top of the reaction and a level 1.1 eV under the gas.", "doubts": ["Some of these results are doubtful; see the notes after them."], "values": [{"quantity": "energy of the saddle, from the layer and the gas apart", "eV": {"r²SCAN+rVV10": -5.17, "optB88-vdW": -4.65, "rev-vdW-DF2": -4.37}, "agreement": "The slab's 3 methods with dispersion agree on the sign, and span 0.80 eV, or 15% of r²SCAN+rVV10's value."}, {"quantity": "barrier, from the bound precursor to the saddle", "eV": {"r²SCAN+rVV10": 0.45, "optB88-vdW": 0.38, "rev-vdW-DF2": 0.44}, "agreement": "The slab's 3 methods with dispersion span 0.07 eV, or 16% of r²SCAN+rVV10's value."}, {"quantity": "that top less the same reaction's on the clean face, each from its own reactants apart, in its own cell and at its own best site, which needn't be the same one", "eV": {"r²SCAN+rVV10": 0.46, "optB88-vdW": 0.42, "rev-vdW-DF2": 0.46}, "agreement": "The slab's 3 methods with dispersion agree on the sign, and span 0.04 eV, or 9% of r²SCAN+rVV10's value."}, {"quantity": "reaction energy with all the products on the surface, from the layer and the gas apart", "eV": {"r²SCAN+rVV10": -5.75, "optB88-vdW": -5.22, "rev-vdW-DF2": -4.97}, "agreement": "The slab's 3 methods with dispersion agree on the sign, and span 0.78 eV, or 14% of r²SCAN+rVV10's value."}], "notes": ["optB88-vdW's values are less sure, since the program warned of the reaction's top, the products on the surface and the layer alone (density in vacuum).", "rev-vdW-DF2's values are less sure, since the program warned of the reaction's top, the products on the surface and the layer alone (density in vacuum)."], "states": [{"state": "the reaction's top", "energy_eV": -5.17, "lengths_Å": {"Mo217–Cl221": 3.22, "Cl221–Ti140": 2.52}, "height_of_its_Mo_above_the_undisturbed_layer's_highest_heavy_atom_Å": -2.7, "bonded_neighbours_Å": {"Ti140": "N120 2.09, N158 2.09, N142 2.11, N145 2.14, N146 2.16, Cl221 2.52", "Mo217": "N150 2.22, Cl218 2.34, Cl222 2.37, Cl220 2.42, Cl219 2.42", "Cl221": "Ti140 2.52, Ti133 2.78"}, "bader_charges_e": {"Ti140": 1.92, "Mo217": 1.37, "Cl221": -0.67}, "moments_muB": {"cell": 0.81, "Ti140": -0.01, "Mo217": 1.19, "Cl221": 0.0}, "work_function_eV": 4.37, "dipole_e_Å": -1.85}, {"state": "the products on the surface", "energy_eV": -5.75, "lengths_Å": {"Mo217–Cl221": 5.12, "Cl221–Ti140": 2.33}, "height_of_its_Mo_above_the_undisturbed_layer's_highest_heavy_atom_Å": -2.9, "bonded_neighbours_Å": {"Ti140": "N158 2.09, N142 2.11, N145 2.14, N146 2.15, N120 2.20, Cl221 2.33", "Mo217": "N150 2.01, Cl218 2.36, Cl222 2.36, Cl219 2.38, Cl220 2.38", "Cl221": "Ti140 2.33"}, "bader_charges_e": {"Ti140": 1.96, "Mo217": 1.42, "Cl221": -0.65}, "moments_muB": {"cell": 0.93, "Ti140": 0.0, "Mo217": 1.04, "Cl221": 0.0}, "work_function_eV": 4.07, "dipole_e_Å": -1.55}], "positions_Å": {"the reaction's top": "N120 10.69 5.34 10.27; Ti121 13.39 0.02 12.41; Ti127 9.33 1.37 12.44; Ti132 10.66 -1.39 12.38; Ti133 11.97 2.74 12.45; Ti140 10.69 5.35 12.36; N142 8.68 6.00 12.39; N145 9.96 3.33 12.21; N146 12.74 4.70 12.25; N150 11.35 0.68 12.38; N158 11.36 7.33 12.38; Mo217 11.32 1.09 14.56; Cl218 11.62 1.75 16.78; Cl219 10.66 -1.23 14.82; Cl220 13.53 0.13 14.81; Cl221 11.15 4.30 14.60; Cl222 9.04 1.67 14.81"}, "notes_on_the_results": {"doubts": ["Its saddle wasn't followed down to the reactants and the products.", "The program warned of the electronic state or energy of the reaction's top (density in vacuum).", "The program warned of the electronic state or energy of the products on the surface (density in vacuum)."]}}], "not_searched": ["No further reaction was searched, since in the learned potential the precursor reacts freely with the face itself."], "note_on_the_rates": "The bound precursor hardly leaves at these temperatures, so its metal is taken up however slowly it then reacts.", "rates": {"celsius": [250, 400, 550], "gas_pressure_Pa": 10, "log10_collisions_with_a_site_per_second": [4.1, 4.1, 4.0], "the_whole_molecule": {"vibrations": "estimated", "entropy_of_adsorption_J_per_mol_K_at_400_C_and_1_bar": -218, "desorption": {"log10_prefactor_per_second_at_400_C": 19.3, "arrhenius_activation_energy_eV_at_400_C": {"r²SCAN+rVV10": 5.53, "rev-vdW-DF2": 4.73, "optB88-vdW": 4.94}, "log10_rate_constant_per_second": {"r²SCAN+rVV10": [-34.1, -22.2, -14.6], "rev-vdW-DF2": [-26.3, -16.1, -9.7], "optB88-vdW": [-28.4, -17.7, -11.0], "spread": [7.8, 6.1, 4.9]}}, "log10_share_of_sites_taken_if_it_did_not_react": {"r²SCAN+rVV10": [0.0, 0.0, 0.0], "rev-vdW-DF2": [0.0, 0.0, 0.0], "optB88-vdW": [0.0, 0.0, 0.0], "spread": [0.0, 0.0, 0.0]}}, "reactions": [{"equation": "MoCl₅ → MoCl₄* + Cl*", "note": "By r²SCAN+rVV10 at 250 °C its product mostly falls back, so its rate rests on the assumed further step, and would be higher if that is quicker.", "vibrations": "from the clean face and estimated", "over_its_transition_state_from_the_bound_molecule": {"log10_prefactor_per_second_at_400_C": 13.2, "arrhenius_activation_energy_eV_at_400_C": {"r²SCAN+rVV10": 0.51, "rev-vdW-DF2": 0.5, "optB88-vdW": 0.44}, "log10_rate_constant_per_second": {"r²SCAN+rVV10": [8.3, 9.4, 10.1], "rev-vdW-DF2": [8.4, 9.4, 10.1], "optB88-vdW": [9.0, 9.9, 10.5], "spread": [0.7, 0.5, 0.4]}}, "log10_reverse_rate_constant_per_second": {"r²SCAN+rVV10": [7.1, 8.4, 9.2], "rev-vdW-DF2": [6.9, 8.2, 9.0], "optB88-vdW": [7.2, 8.4, 9.2], "spread": [0.3, 0.2, 0.2]}, "log10_rate_of_first_reaching_its_product_per_site_per_second": {"r²SCAN+rVV10": [4.1, 4.1, 4.0], "rev-vdW-DF2": [4.1, 4.1, 4.0], "optB88-vdW": [4.1, 4.1, 4.0], "spread": [0.0, 0.0, 0.0]}, "log10_rate_per_site_per_second": {"r²SCAN+rVV10": [1.2, 1.0, 1.0], "rev-vdW-DF2": [1.5, 1.2, 1.1], "optB88-vdW": [1.8, 1.5, 1.3], "spread": [0.6, 0.5, 0.3]}}]}, "notes_on_the_results": {"doubts": ["The program warned of the electronic state or energy of the layer alone (density in vacuum)."]}}, "run_times": ["annealing of the layer with the learned potential PET-MAD and D3(BJ), 2 runs (216 to 230 atoms): 654 to 663 s each on 16 vCPUs (AMD EPYC).", "search for the precursor's poses on the layer with the learned potential PET-MAD and D3(BJ), 2 runs (222 to 236 atoms): 902 to 1,033 s each on 16 vCPUs (AMD EPYC).", "search for the precursor's reaction in the layer with the learned potential PET-MAD and D3(BJ), 3 runs (222 to 236 atoms): 2,647 to 7,098 s each on 16 vCPUs (AMD EPYC).", "r²SCAN+rVV10 relaxation of a molecule in the DFT code, with the learned potential PET-MAD choosing the steps (6 atoms): 102 s on 8 vCPUs (AMD EPYC).", "r²SCAN+rVV10 single point of a molecule in the DFT code, with a search for lower electronic states (6 atoms): 49 s on 8 vCPUs (AMD EPYC).", "r²SCAN+rVV10 relaxation, with the learned potential PET-MAD choosing the steps, 8 runs (222 to 236 atoms): 499 to 1,310 s each on 32 vCPUs (AMD EPYC, Intel Xeon).", "anneals by molecular dynamics, and relaxations with a learned potential, and not DFT, 5 runs (222 to 236 atoms): 121 to 202 s each on one shared H100.", "r²SCAN+rVV10 single point, with a search for lower electronic states, 7 runs (222 to 236 atoms): 350 to 1,379 s each on 32 vCPUs (AMD EPYC, Intel Xeon).", "r²SCAN+rVV10 relaxation, with the learned potential PET-MAD choosing the steps, 4 runs (216 to 230 atoms): 197 to 1,481 s each on 16 vCPUs (Intel Xeon).", "r²SCAN+rVV10 single point, with a search for lower electronic states, 2 runs (216 to 230 atoms): 1,930 to 2,195 s each on 16 vCPUs (Intel Xeon).", "r²SCAN+rVV10 search for a saddle in the DFT code, with the learned potential PET-MAD choosing the steps, 3 runs (222 to 236 atoms): 1,148 to 1,699 s each on 32 vCPUs (AMD EPYC, Intel Xeon).", "rev-vdW-DF2 single point, with a search for lower electronic states, 2 runs (216 to 230 atoms): 366 to 648 s each on 16 vCPUs (AMD EPYC, Intel Xeon).", "optB88-vdW single point, with a search for lower electronic states, 2 runs (216 to 230 atoms): 727 to 1,517 s each on 16 vCPUs (AMD EPYC, Intel Xeon).", "rev-vdW-DF2 single point of a molecule in the DFT code, with a search for lower electronic states (6 atoms): 35 s on 8 vCPUs (AMD EPYC).", "optB88-vdW single point of a molecule in the DFT code, with a search for lower electronic states (6 atoms): 52 s on 8 vCPUs (AMD EPYC).", "rev-vdW-DF2 single point, with a search for lower electronic states, 7 runs (222 to 236 atoms): 197 to 866 s each on 32 vCPUs (AMD EPYC, Intel Xeon).", "optB88-vdW single point, with a search for lower electronic states, 7 runs (222 to 236 atoms): 269 to 1,500 s each on 32 vCPUs (AMD EPYC, Intel Xeon)."]}